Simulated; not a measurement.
{"property": "core-level binding energies and their shifts (XPS)", "surface": "bare NiAl(110)", "species": "CoCp(CO)2 (dicarbonyl(cyclopentadienyl)cobalt), adsorbed whole. 2 of its C are each bonded to 1 Ni of the surface; its Co is bonded to 1 Al of the surface.", "structure_from": "r²SCAN+rVV10 in our DFT code relaxed it, after a search with a learned potential. It's the lowest structure found in which the adsorbate stays whole, and its reactions, which may lead lower, weren't searched for. In that functional it lies at -1.84 eV from the clean slab and the free adsorbate.", "series": ["Core levels after adsorption of compounds of Co on bare NiAl(110), changing the ligands", "Core levels after adsorption of CoCp(CO)2 on bare silicides and aluminides, changing the compound"], "slab": "The slab was cut from the bulk crystal, with 4 atomic layers. The lowest 2 are held at the bulk's places. Here its cell has 32 Ni, 32 Al, Co, 7 C, 5 H and 2 O in all, on 0.92 nm², which makes 1.08 of the added species per nm².", "definition": "A binding energy is the energy that takes one electron out of that atom's core shell, with the other electrons relaxed and the nuclei held, as in the main line of an X-ray photoelectron spectrum (XPS). It counts from the Fermi level. For a shift from a gas, the clean face's work function is added. A shift is this line less the other, so that a positive one is a higher binding energy. Its initial-state part is the change in the depth of the shell's Kohn–Sham level without a hole, and its final-state part is the rest, which is negative where the hole is better screened. Satellites, multiplets and vibrations are left out.", "method": "Plane-wave PAW DFT in VASP 6.6.1, in r²SCAN, RPBE and PBEsol, all on that one structure, with a cutoff of 450 eV, real-space projectors, Gaussian smearing of 0.15 eV, a Γ-centred 3×3 mesh, and the Coulomb kernel cut off across the vacuum. The PAW files are Ni, Al_GW, Co, C, H and O. Each energy is the difference of two self-consistent total energies, with and without the hole (ΔSCF). The hole is spherical and has no spin, and the rest of the core is frozen. The runs have no spin. The electron goes to the Fermi level. Our own classical correction, for a charge and its mirror image with the calculated dipole, takes out the repulsion of the hole's periodic images. Charges are Bader's, from critic2, and count the hole's own. They're only a rough guide to a shift, since a hole makes its atom's basin swell, and the border between two atoms of one element moves easily. So a species' gain of Bader electrons overstates what the hole draws from the slab, most of all where its atom is bonded to the surface. A bond here is a distance within about 0.4 Å of the sum of two covalent radii.", "scale": "The calculation gives only differences, so each functional is made to match one measured line of each element, which no shift depends on: Co 2p3/2 at 778.06 eV from the Fermi level in CoTe₂ (as given by Shelke et al., 2025); C 1s at 290.84 eV in CH4 gas (as given by Wang and Chong, 2025); O 1s at 539.9 eV in H2O gas (as given by Ozaki et al., 2016); Ni 2p3/2 at 852.8 eV from the Fermi level in NiAl (as given by Hsu et al., 1988); Al 2p3/2 at 72.7 eV from the Fermi level in aluminium (as given by Preobrajenski et al., 2021).", "known_errors": "Our lab check was on faces of metals, clean and with atoms or small molecules. r²SCAN missed 19 measured shifts of the substrate's own top atoms by 0.07 eV on average, or 20% of their mean size (RPBE by 0.06 eV and PBEsol by 0.06 eV), and by 0.1 at most, and had the right sign in 15 of the 15 of 0.2 eV or more. It missed 34 binding energies by 0.20 eV on average, or 0.05% (RPBE by 0.26 eV and PBEsol by 0.27 eV), and by 0.7 at most. In a change of those from one species or surface to another it missed by 0.29 eV, or 23% of the changes' mean size. That met our own marks. It had no case like this one, with such a species on this sort of substrate, so these values' errors may be larger. A transition metal's own line in a compound is less sure: r²SCAN missed 6 measured shifts of Ti, Cr, Fe and Co between gases by 0.45 eV on average, or 18% (HSE06 by 0.30 eV). The scale of Co and Al is set in a metallic crystal, and carries over to other materials less well. On such scales r²SCAN's binding energies of gases were off from measurements by -0.1 to +0.1 eV for Sn, -1.2 to -0.3 eV for Ti, -1.1 to -0.3 eV for Cr, +0.3 to +0.4 eV for Fe and +0.2 to +0.9 eV for Co (at most 0.3%), and no other element was tested. A distance between such a line and another element's has that error too, and shifts between like compounds should be surer. On the molecules by which we chose the PAW files, r²SCAN's shifts differed on average from those of all-electron PySCF, whose whole core relaxes, by 0.04 eV for Co (5%; 2 molecules; 0.17 eV in the final-state part alone), 0.05 eV for C (1%; 10 molecules; 0.03 eV in the final-state part alone), 0.03 eV for O (2%; 8 molecules; 0.05 eV in the final-state part alone), 0.08 eV for Ni (8%; 3 molecules; 0.23 eV in the final-state part alone) and 0.15 eV for Al (6%; 6 molecules; 0.09 eV in the final-state part alone). In tests on Al, Cu or Ru, a line moved by 0.02 eV on average and 0.07 at most with the holes twice as far apart, at the same coverage (6 holes, in PBEsol); by 0.01 eV on average and 0.02 at most with a finer k-mesh (6 holes, in PBEsol); by 0.04 eV on average and 0.14 at most with a cutoff of 600 eV and exact projectors (6 holes, in r²SCAN). At the top of a tall species the holes' distance moved one by 0.11 eV. No thicker slab of a metal was tested. No shift of a surface species from a free molecule was checked against measurements, and such a one also has the error of the face's vacuum level. The lines are for this coverage, and include the field of the species in the other cells. In three PBEsol tests outside metals, a quarter of the coverage moved a line by 0.14 to 0.37 eV, or 14 to 27% of the species' change to the vacuum level. A line also depends on its structure: bonds 0.02 Å shorter moved one molecule's Hf 4f by 0.22 eV.", "substrate": {"about": "Its own lines are of a hole in a supercell of 128 atoms of the bulk crystal, at the slab's calculated lattice. The scales' crystals have lattices of their own, so even a pure metal's line can differ a little from the one that sets its scale.", "binding_energy_eV": {"Ni 2p3/2": {"r²SCAN": 852.87, "RPBE": 852.87, "PBEsol": 852.87}, "Al 2p3/2": {"r²SCAN": 72.42, "RPBE": 72.48, "PBEsol": 72.46}}, "clean_face's_work_function_eV": {"r²SCAN": 4.83, "RPBE": 4.62, "PBEsol": 4.81}, "work_function_with_the_species_in_r²SCAN_eV": 4.21}, "lines": [{"line": "Co 2p3/2", "atom": "Co1", "which_is": "Co in CoCp(CO)2, bonded to 7 C, and to Al of the surface", "atoms_like_it_with_itself": 1, "bond_lengths_ang": {"C": "1.89 to 2.16", "surface Al": [2.48]}, "height_over_the_clean_face's_outermost_heavy_atom_ang": 2.1, "binding_energy_eV": {"r²SCAN": 779.05, "RPBE": 779.06, "PBEsol": 779.09}, "shifts": [{"from": "free CoCp(CO)2's Co bonded to 7 C", "eV": {"r²SCAN": -2.6, "RPBE": -2.65, "PBEsol": -2.53}, "initial-state_part_in_r²SCAN_eV": 0.65, "final-state_part_in_r²SCAN_eV": -3.25}], "in_r²SCAN": {"bader_charge_without_and_with_the_hole_e": [0.25, 0.22], "species'_gain_of_bader_electrons_with_the_hole": 0.94, "correction_for_the_hole's_images_already_included_eV": 0.0}}, {"line": "C 1s", "atom": "C2", "which_is": "C in CoCp(CO)2, bonded to O and Co, and to Ni of the surface", "atoms_like_it_with_itself": 2, "bond_lengths_ang": {"O": [1.18], "Co": [1.89], "surface Ni": [1.87]}, "height_over_the_clean_face's_outermost_heavy_atom_ang": 1.9, "binding_energy_eV": {"r²SCAN": 285.7, "RPBE": 285.63, "PBEsol": 285.85}, "shifts": [{"from": "free CoCp(CO)2's C bonded to O and Co", "eV": {"r²SCAN": -2.3, "RPBE": -2.3, "PBEsol": -2.21}, "initial-state_part_in_r²SCAN_eV": 0.78, "final-state_part_in_r²SCAN_eV": -3.08}], "in_r²SCAN": {"bader_charge_without_and_with_the_hole_e": [0.73, 0.04], "species'_gain_of_bader_electrons_with_the_hole": 1.05, "correction_for_the_hole's_images_already_included_eV": 0.0}}, {"line": "O 1s", "atom": "O3", "which_is": "O in CoCp(CO)2, bonded to C", "atoms_like_it_with_itself": 2, "bond_lengths_ang": {"C": [1.18]}, "height_over_the_clean_face's_outermost_heavy_atom_ang": 2.6, "binding_energy_eV": {"r²SCAN": 531.27, "RPBE": 531.26, "PBEsol": 531.38}, "shifts": [{"from": "free CoCp(CO)2's O bonded to C", "eV": {"r²SCAN": -2.92, "RPBE": -2.99, "PBEsol": -2.89}, "initial-state_part_in_r²SCAN_eV": -0.02, "final-state_part_in_r²SCAN_eV": -2.9}], "in_r²SCAN": {"bader_charge_without_and_with_the_hole_e": [-1.18, -0.77], "species'_gain_of_bader_electrons_with_the_hole": 0.91, "correction_for_the_hole's_images_already_included_eV": -0.01}}, {"line": "C 1s", "atom": "C4", "which_is": "C in CoCp(CO)2, bonded to H, 2 C and Co", "atoms_like_it_with_itself": 5, "bond_lengths_ang": {"H": [1.08], "C": [1.42, 1.42], "Co": [2.16]}, "height_over_the_clean_face's_outermost_heavy_atom_ang": 3.0, "binding_energy_eV": {"r²SCAN": 284.39, "RPBE": 284.37, "PBEsol": 284.46}, "shifts": [{"from": "free CoCp(CO)2's C bonded to H, 2 C and Co", "eV": {"r²SCAN": -1.69, "RPBE": -1.81, "PBEsol": -1.74}, "initial-state_part_in_r²SCAN_eV": 0.75, "final-state_part_in_r²SCAN_eV": -2.44}], "in_r²SCAN": {"bader_charge_without_and_with_the_hole_e": [-0.11, -1.26], "species'_gain_of_bader_electrons_with_the_hole": 0.76, "range_of_the_like_atoms'_initial-state_shifts_from_this_one_eV": [-0.1, 0.08], "correction_for_the_hole's_images_already_included_eV": -0.02}}, {"line": "Ni 2p3/2", "atom": "Ni5", "which_is": "surface Ni bonded to 6 Al and 4 Ni, and to C of the species", "atoms_like_it_with_itself": 2, "bond_lengths_ang": {"Al": [2.49, 2.5, 2.55, 2.55, 2.56, 2.58], "Ni": [2.88, 2.91, 2.95, 2.99], "species C": [1.87]}, "height_over_the_clean_face's_outermost_heavy_atom_ang": 0.1, "binding_energy_eV": {"r²SCAN": 853.32, "RPBE": 853.28, "PBEsol": 853.27}, "shifts": [{"from": "the substrate's own line", "eV": {"r²SCAN": 0.45, "RPBE": 0.41, "PBEsol": 0.4}, "initial-state_part_in_r²SCAN_eV": 0.45, "final-state_part_in_r²SCAN_eV": 0.0}], "in_r²SCAN": {"bader_charge_without_and_with_the_hole_e": [-1.11, -0.48], "correction_for_the_hole's_images_already_included_eV": 0.0}}, {"line": "Al 2p3/2", "atom": "Al6", "which_is": "surface Al bonded to 6 Ni and 4 Al, and to Co of the species", "atoms_like_it_with_itself": 1, "bond_lengths_ang": {"Ni": [2.46, 2.46, 2.51, 2.51, 2.55, 2.55], "Al": [2.86, 2.9, 2.91, 2.92], "species Co": [2.48]}, "height_over_the_clean_face's_outermost_heavy_atom_ang": 0.0, "binding_energy_eV": {"r²SCAN": 72.35, "RPBE": 72.44, "PBEsol": 72.45}, "shifts": [{"from": "the substrate's own line", "eV": {"r²SCAN": -0.07, "RPBE": -0.03, "PBEsol": -0.01}, "initial-state_part_in_r²SCAN_eV": 0.08, "final-state_part_in_r²SCAN_eV": -0.15}], "in_r²SCAN": {"bader_charge_without_and_with_the_hole_e": [1.66, -0.01], "correction_for_the_hole's_images_already_included_eV": 0.0}}], "agreement_of_the_functionals": {"shifts_whose_sign_they_agree_on": 5, "shifts_whose_sign_they_disagree_on": 0, "other_shifts_within_0.1_eV_of_zero_in_one_or_more": 1, "their_mean_span": "0.09 eV, or 5% of the shifts' mean size"}, "clean_face's_top_atoms'_binding_energies_in_r²SCAN_eV": ["Al bonded to 6 Ni and 4 Al, 0.0 Å deep: 72.25", "Ni bonded to 6 Al and 4 Ni, 0.2 Å deep: 852.50", "Al bonded to 8 Ni and 6 Al, 2.1 Å deep: 72.27", "Ni bonded to 8 Al and 6 Ni, 2.1 Å deep: 852.83"], "structure": {"about": "In Å, with z along the outward normal. The atoms with lines are numbered, and the rest of the species and the slab's nearest atoms follow.", "cell_ang": [[11.43, 0.0, 0.0], [-5.715, 8.082, 0.0], [0.0, 0.0, 21.0]], "atoms": ["Co1 0.00 0.00 0.00", "C2 1.36 1.30 -0.22", "O3 -1.91 2.02 0.55", "C4 0.77 -1.81 0.90", "Ni5 -1.46 0.77 -2.00", "Al6 0.00 -1.32 -2.10", "C -1.18 -0.79 1.54", "C -0.65 -1.89 0.83", "C 1.10 -0.66 1.66", "C -0.10 -0.02 2.06", "H -2.23 -0.55 1.64", "H -1.21 -2.67 0.33", "H 1.47 -2.51 0.46", "H 2.10 -0.30 1.86", "H -0.19 0.90 2.62", "C -1.36 1.30 -0.21", "O 1.89 2.04 0.53", "Ni 1.46 0.76 -2.01", "Ni -1.46 -3.29 -2.32", "Ni 1.46 -3.28 -2.32", "Al -2.89 2.81 -2.13", "Al -2.90 -1.27 -2.13", "Ni 1.43 -1.22 -4.17", "Ni -1.42 -1.22 -4.17", "Al -2.84 0.78 -4.14", "Al 0.00 2.87 -2.20", "Al 0.00 0.78 -4.13", "Al 0.00 -3.26 -4.20", "Ni -4.32 0.77 -2.28", "Al -2.83 -5.28 -2.13", "Al 2.91 -1.27 -2.13", "Ni -1.43 2.78 -4.21"]}, "run_times": ["the ground state of a slab in VASP, in PBEsol and then RPBE and then r²SCAN (79 atoms): 1,586 s on 16 vCPUs (AMD EPYC).", "a core hole of a slab in VASP, in PBEsol and then RPBE and then r²SCAN, 6 runs (79 atoms): 804 to 1,572 s each on 16 vCPUs (AMD EPYC, Intel Xeon)."]}